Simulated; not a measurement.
{"formula": "Li2Cu3(SeO3)2(SeO4)2", "space_group": "C2/c", "property": "lattice thermal conductivity", "of": {"temperature_K": 300}, "method": {"name": "the phonons' Boltzmann equation with three-phonon, four-phonon and isotope scattering but none by spins, and wave-like tunnelling between branches, on forces from r²SCAN", "program": "The DFT code, phono3py 4.13 and FourPhonon 1.3, with our own scripts for the force constants", "known_error": "In our test of r²SCAN near 300 K on 44 crystals that are bonded in three dimensions, it lay typically 13% above single crystals' measured values and 50% above polycrystals', and one in ten was off by a factor of 2. None of those was a metal or a magnet, or held hydrogen."}, "notes": ["The crystal is taken as perfectly ordered, and any mixing of its elements on one kind of site, as in a solid solution, would usually lower the conductivity, and greatly if their masses differ widely.", "The conductivity is a mean over directions, for the perfect lattice as it is at 0 K, whether or not that survives to this temperature.", "The force constants were fitted to the forces in 36 randomly displaced supercells, with Born charges found by perturbation theory with PBEsol+U, on the crystal as relaxed in that, with a U of 7 eV on Cu.", "The strongest bonds set the cubic forces' share, which says little of a loosely held atom.", "The carriers' medians are weighted by the heat that each mode carries, and that of the free path needn't be the product of the other two. These medians follow whichever modes still carry the heat, so more scattering can raise them.", "Branches are counted from the lowest at each wavevector.", "The phonons' mesh has 90 wavevectors, and a listed mode's share of the heat is that of all its equivalent wavevectors together. The modes nearest Γ also stand for the longer waves that the mesh misses, so their shares, and those of the lowest frequencies, depend on the mesh.", "Tunnelling between branches is in the conductivity, and is left out of the shares of the heat and of the medians.", "An element's sites are numbered in the order in which the structure lists them.", "The heat capacity and the diffusivity too are the vibrations' alone.", "Wavevectors q are in the reciprocal axes of the conventional cell.", "The remaining notes are on the crystal's structure and ground state.", "r²SCAN can choose the wrong magnetic order, or give one to a crystal that really has none."], "caution": "Some of these results are doubtful; see the notes after them.", "structure": {"cell": {"a": 21.024, "b": 4.987, "c": 14.586, "beta": 129.71}, "sites": [["Li", "8f", 0.1806, 0.0129, 0.376], ["Cu", "4a", 0, 0, 0], ["Cu", "8f", 0.1143, 0.4942, 0.9696], ["Se", "8f", 0.082, 0.4714, 0.7073], ["Se", "8f", 0.1857, 0.0243, 0.0982], ["O", "8f", 0.0047, 0.3495, 0.366], ["O", "8f", 0.081, 0.2786, 0.6126], ["O", "8f", 0.0857, 0.1651, 0.0103], ["O", "8f", 0.0962, 0.2813, 0.8105], ["O", "8f", 0.1572, 0.311, 0.2661], ["O", "8f", 0.1728, 0.1765, 0.4926], ["O", "8f", 0.2216, 0.3112, 0.0818]], "relaxed_in": "r²SCAN", "starting_structure": "a calculated one from the Materials Project"}, "values": {"conductivity_W_per_m_K": 1.9, "conductivity_by_axis_W_per_m_K": null, "principal_conductivities_W_per_m_K": null, "isotopically_pure_conductivity_W_per_m_K": 1.9, "conductivity_in_100_nm_grains_W_per_m_K": 1.5, "frequency_below_which_heat_is_carried_in_100_nm_grains_cm-1": {"50%": 44, "90%": 150}, "percent_of_heat_by_the_lowest_three_branches_in_100_nm_grains": 57, "lattice_thermal_diffusivity_mm2_per_s": 0.8, "isochoric_heat_capacity_MJ_per_m3_K": 2.41, "heat_carriers": {"median_free_path_nm": 28, "median_speed_km_per_s": 2.0, "median_lifetime_ps": 12, "percent_of_heat_capacity_that_carries_half_the_heat": 0.52}, "frequency_below_which_heat_is_carried_cm-1": {"50%": 38, "90%": 99}, "percent_of_heat_by_frequency_cm-1": {"0 to 20": 16, "20 to 40": 37, "40 to 60": 23, "60 to 80": 12, "80 to 100": 2, "100 to 120": 1, "120 to 140": 1, "140 to 160": 1, "160 to 180": 1, "180 to 200": 1, "over 200": 5}, "percent_of_heat_by_branch": {"1": 30, "2": 24, "3": 13, "4": 8, "5": 6, "6": 2, "7 to 138": 18}, "modes_that_carry_the_most_heat": [{"branch": 1, "at": "q = (1/3, 0, −1/3)", "equivalent_wavevectors": 2, "frequency_cm-1": 17, "speed_km_per_s": 3.0, "lifetime_ps": 53, "percent_of_heat": 6.8}, {"branch": 3, "at": "q = (1/3, 0, 0)", "equivalent_wavevectors": 2, "frequency_cm-1": 34, "speed_km_per_s": 4.7, "lifetime_ps": 20, "percent_of_heat": 5.1}, {"branch": 1, "at": "q = (1/3, 0, 0)", "equivalent_wavevectors": 2, "frequency_cm-1": 14, "speed_km_per_s": 2.3, "lifetime_ps": 78, "percent_of_heat": 5.0}, {"branch": 2, "at": "q = (1/3, 1/5, 0)", "equivalent_wavevectors": 4, "frequency_cm-1": 41, "speed_km_per_s": 2.8, "lifetime_ps": 14, "percent_of_heat": 4.2}, {"branch": 2, "at": "q = (0, 1/5, 0)", "equivalent_wavevectors": 2, "frequency_cm-1": 32, "speed_km_per_s": 2.4, "lifetime_ps": 20, "percent_of_heat": 3.1}, {"branch": 2, "at": "q = (1/3, 0, −1/3)", "equivalent_wavevectors": 2, "frequency_cm-1": 17, "speed_km_per_s": 2.2, "lifetime_ps": 34, "percent_of_heat": 2.4}, {"branch": 2, "at": "q = (1/3, 1/5, −1/3)", "equivalent_wavevectors": 4, "frequency_cm-1": 37, "speed_km_per_s": 2.2, "lifetime_ps": 12, "percent_of_heat": 2.4}, {"branch": 1, "at": "q = (1/3, 1/5, 0)", "equivalent_wavevectors": 4, "frequency_cm-1": 33, "speed_km_per_s": 1.9, "lifetime_ps": 15, "percent_of_heat": 2.3}], "heat_capacity_weighted_anharmonic_linewidth_percent_of_frequency": 2.4, "cubic_forces_at_classical_thermal_displacements_percent_of_harmonic": 17, "four_phonon_percent_of_heat_carrying_phonons_scattering": 11, "tunnelling_percent_of_conductivity": 17}, "ground_state": {"method": "r²SCAN", "program": "dft", "energy_above_hull_meV_per_atom": 0, "magnetic_order": "antiferromagnetic"}, "notes_on_the_results": {"notes": ["The direction of the lowest principal value lies 6° from c.", "The values by direction aren't settled, since the mesh of phonons is too coarse for them.", "The forces are those of the antiferromagnetic state that was calculated, at 0 K. Its spins then have less symmetry than the crystal, so the fit averages the force constants over their domains, and misses the harmonic forces by 0.5%. Heat that the spins carry is left out, and so is their scattering of phonons. That scattering would lower the lattice's part, above all where the spins are disordered. In our test at 300 K, MnF₂, MnO and MnTe, and NiO and Fe₂O₃ with a U, came out at 0.7 to 1.4 times their measured conductivities, but Cr₂O₃ at 3.4 times.", "The conductivity would be 11% higher without four-phonon scattering, and unchanged in the relaxation-time approximation.", "Our own correction for the longest sound waves, which phono3py's mesh samples poorly, gives 15% of the conductivity.", "The grains' walls are taken to scatter every phonon. The conductivity in grains includes 0.33 W/(m K) of tunnelling, which was calculated again with the walls' scattering added to the modes' widths.", "Tunnelling isn't calculated again for the mean values without four-phonon scattering and with one isotope of each element, but is held at 0.33 W/(m K).", "By the fitted force constants, the lowest optical mode at Γ is 53 cm⁻¹, with 44% of its kinetic energy on Se (34% on Se2), 29% on O and 26% on Cu (16% on Cu2 and 10% on Cu1); and the lowest mode of the waves that double the cell, at q = (1, 0, 1/2), is 30 cm⁻¹, with 42% of its kinetic energy on Se (23% on Se2 and 19% on Se1), 30% on O and 26% on Cu (19% on Cu2). Under 40 cm⁻¹ the fit can be off by tens of cm⁻¹, and can hide a weak instability. A mode can be low because its atoms are heavy, so these shares needn't show which atom is held most loosely.", "A separate calculation of its harmonic spectrum, by frozen waves, found no imaginary mode at its own wavevectors.", "The remaining notes are on the crystal's structure and ground state.", "Without a U, the gap in r²SCAN of a compound with moments on an open d shell can be several times too narrow."]}, "run_times": {"this_property": ["Drawing of randomly displaced supercells: 12 s on 4 vCPUs (Intel Xeon).", "r²SCAN single point, 38 runs (spin-polarised): from 1.9 min (276 atoms, 2 k-points) to 12 min (460 atoms, 2 k-points) on 16 vCPUs, summing to 3.1 h.", "r²SCAN single point, out of memory, 2 runs (460 atoms, 2×2×2 k-mesh, spin-polarised): 13 to 15 s each on 16 vCPUs (Intel Xeon).", "PBEsol+U single point, 3 runs (92 atoms, spin-polarised): from 23 s to 78 s (both of those: 12 k-points) on 16 vCPUs, summing to 2.7 min.", "PBEsol+U search for the lowest filling of the orbitals (92 atoms, 4 k-points, spin-polarised, light settings): 73 s on 16 vCPUs (Intel Xeon).", "PBEsol+U relaxation (92 atoms, 12 k-points, spin-polarised, 9 steps): 2.5 min on 16 vCPUs (Intel Xeon).", "PBEsol+U single point with band energies, 3 runs (92 atoms, 45 k-points, spin-polarised): from 75 s (bands at 15 k-points) to 4.8 min (bands at 38 k-points) on 16 vCPUs, summing to 9.5 min.", "PBEsol+U DFPT permittivity and Born charges with their ground state (92 atoms, 18 k-points, further k-points of its own for the field's response, spin-polarised): 6.4 min on 16 vCPUs (Intel Xeon).", "phono3py and FourPhonon, phonon Boltzmann transport with three-phonon scattering and randomly sampled four-phonon processes, after a fit of force constants to given forces (46 atoms, 90 three-phonon q-points): 18 min on 16 vCPUs (Intel Xeon).", "Together these used 61 vCPU-hours."]}}